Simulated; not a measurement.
{"formula": "Sc4MgCo3", "space_group": "P4/mmm", "property": "magnetic ground state among collinear orders", "method": {"name": "r²SCAN", "program": "dft", "known_error": "On metals of V to Ni other than oxides and halides in our tests, it told rightly whether a magnet has a net moment or is an antiferromagnet in 82 of 96, made strong magnets' net moments 14% too large on average, and gave moments to 13 of 22 that have no magnetic order. Its competing phases and elements may have used any of our builds. Put on one zero, their energies agreed within 0.13 meV per atom in nine of ten, but about one magnetic run in fifty ended in another state."}, "notes": ["The moments are spins alone, and a site's is that within a sphere whose radius is about 0.4 of its atom's shortest bond.", "A label such as Sc1 counts that element's sites, in the structure's order.", "The polarisation is averaged over about 0.1 eV.", "Moments that are too large can reverse the polarisation's sign, as they do in iron.", "r²SCAN puts the magnetic metals Cr, Fe and Co too low in energy beside many of their compounds, so one that has been made can seem unstable, most of all where that element is among its competing phases.", "In our tests r²SCAN made most magnetic metals' net moments too large, a few by over half. A weak moment can be several times too large, and even a large one may not be real."], "caution": "Some of these results are doubtful; see the notes after them.", "values": {"magnetic_order": "ferromagnetic", "kind_of_order_is_decided_in_this_method": true, "net_moment_μB_per_formula_unit": 1.16, "magnetisation_T": 0.095, "site_moments_μB": {"Sc1": -0.22, "Sc2": -0.37, "Mg": 0.04, "Co1": 1.21, "Co2": 1.28}, "spin_polarisation_at_fermi_level_percent": 57, "list_of_orders": [{"order": "parallel spins", "energy_meV_per_magnetic_atom": 0}, {"order": "spins opposed in none of the Co1–Co1 pairs at 3.16 Å, none of the Co1–Co2 pairs at 3.21 Å and all of the Co2–Co2 pairs at 7.75 Å", "energy_meV_per_magnetic_atom": 11.2}, {"order": "spins opposed in none of the Co1–Co1 pairs at 3.16 Å, all of the Co1–Co2 pairs at 3.21 Å and none of the Co2–Co2 pairs at 7.75 Å", "energy_meV_per_magnetic_atom": 47}, {"order": "spins opposed in all of the Co1–Co1 pairs at 3.16 Å, none of the Co1–Co2 pairs at 3.21 Å and none of the Co2–Co2 pairs at 7.75 Å", "energy_meV_per_magnetic_atom": 137}]}, "structure": {"cell": {"a": 3.164, "c": 14.119}, "sites": [["Sc", "2g", 0, 0, 0.1702], ["Sc", "2g", 0, 0, 0.3894], ["Mg", "1c", 0.5, 0.5, 0], ["Co", "1d", 0.5, 0.5, 0.5], ["Co", "2h", 0.5, 0.5, 0.2732]], "relaxed_in": "r²SCAN", "starting_structure": "a guess, made by putting other elements into another crystal's structure, and relaxing or resizing it with learned potentials"}, "ground_state": {"method": "r²SCAN", "program": "dft", "energy_above_hull_meV_per_atom": 1}, "notes_on_the_results": {"notes": ["By their coarse meshes of k-points, the list's energies can be several meV off.", "The opposed moments on Sc are too small to count in the order's name, and over 0.5 μB they would make it ferrimagnetic.", "This is the lowest state found from 14 collinear starts. The list's distances and energies, per Co, are from rougher runs with fewer k-points, on the structure relaxed from parallel spins. With the two compared states relaxed and with the full k-points, the best other state lies 8.4 meV per Co higher. The list leaves out further states, from +49 up."]}}